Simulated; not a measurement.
{"material": "Pb(001) on B-ended NbB₂(0001) (aluminium diboride structure)", "family": "metal films on borides", "design": {"metal": "Pb(001)", "substrate": "NbB2(0001):B"}, "interface": "Pb(001) on B-ended NbB₂(0001) (aluminium diboride structure)", "metal_structure": "fcc", "model": "A clean film on a clean face, at 0 K. It is strained to a common cell with at least six of its atoms to a layer, and never to a smaller one or a multiple of that, even where the two lattices match, so it usually meets the face at many different sites. The work of adhesion is the work to part them, or twice the metal's surface energy if that is less. The contact angle follows from it by the Young–Dupré equation.", "method": "r²SCAN+rVV10 with PAW at 450 eV, in the DFT code. The learned potential PET-MAD searched for the face's reconstruction and the film's placing, and DFT relaxed the lowest that it found, with the ceramic's lower half held and the film's outer layers rigid. There is no dipole correction. Each material's crystal and surface energy, and an insulator's band edges, were calculated once beforehand, and aren't among this design's timed runs.", "check_against_measurements": {"summary": "The work of adhesion was compared with published wetting, mostly read at second hand (Samsonov 1973, Passerone 2006 and 2007, and others). Nearly all is of liquid drops, whose works were divided by 0.78, the median ratio of the liquids' measured tensions to the calculated surface energies. On 18 pairs, changes were 1.21 J/m² off, against 1.36 for predicting none. All 18 were calculated to wet fully, though 13 were measured at over 90°, perhaps on oxidised faces. Each value is then twice the metal's surface energy, whatever the substrate. With one disputed pair, Cu on TiB₂, the method is no better than predicting no change. The height is unchecked. Those pairs are all on TiB₂, ZrB₂ and HfB₂, so the other borides are unchecked, as are films of Sb, Bi and compounds.", "properties": {"work of adhesion": {"bar": "missed, with an error in a change of 1.21 J/m² where at most 0.45 was allowed, and 55% of signs right where 80% were needed", "least_change_taken_as_resolved": "1.3 J/m²"}}}, "work_of_adhesion_J_per_m2": 0.93, "work_to_part_J_per_m2": 1.53, "work_to_part_before_sides_relax_J_per_m2": 1.64, "work_to_part_by_PET_MAD_J_per_m2": 0.83, "contact_angle_degrees": 0, "metal_surface_energy_J_per_m2": 0.47, "ceramic_surface_energy_mean_of_both_faces_J_per_m2": 3.32, "first_layer_above_highest_ceramic_atom_angstrom": 2.45, "first_layer_to_nearest_ceramic_atom": {"Pb–B": {"least_angstrom": 2.54, "mean_angstrom": 2.61}, "Pb–Nb": {"least_angstrom": 3.83, "mean_angstrom": 4.32}}, "area_angstrom2": 99.9, "film_principal_strains": [0.0567, -0.0374], "angle_as_laid_between_film_shortest_in_plane_bond_and_face_shortest_repeat_degrees": 5.2, "k_mesh": [3, 2, 1], "structure_relaxed_by_PET_MAD": {"cell_angstrom": [[6.199, 5.369, 0.0], [-6.199, 10.738, 0.0], [0.0, 0.0, 29.278]], "elements": ["B", "B", "B", "B", "B", "B", "B", "B", "B", "B", "B", "B", "B", "B", "B", "B", "B", "B", "B", "B", "B", "B", "B", "B", "Nb", "Nb", "Nb", "Nb", "Nb", "Nb", "Nb", "Nb", "Nb", "Nb", "Nb", "Nb", "B", "B", "B", "B", "B", "B", "B", "B", "B", "B", "B", "B", "B", "B", "B", "B", "B", "B", "B", "B", "B", "B", "B", "B", "Nb", "Nb", "Nb", "Nb", "Nb", "Nb", "Nb", "Nb", "Nb", "Nb", "Nb", "Nb", "B", "B", "B", "B", "B", "B", "B", "B", "B", "B", "B", "B", "B", "B", "B", "B", "B", "B", "B", "B", "B", "B", "B", "B", "Nb", "Nb", "Nb", "Nb", "Nb", "Nb", "Nb", "Nb", "Nb", "Nb", "Nb", "Nb", "Pb", "Pb", "Pb", "Pb", "Pb", "Pb", "Pb", "Pb", "Pb", "Pb", "Pb", "Pb", "Pb", "Pb", "Pb", "Pb", "Pb", "Pb", "Pb", "Pb", "Pb", "Pb", "Pb", "Pb", "Pb", "Pb", "Pb", "Pb", "Pb", "Pb", "Pb", "Pb"], "positions_angstrom": [[1.547, 11.626, 13.687], [-3.107, 8.936, 13.674], [-1.557, 11.628, 13.686], [3.095, 8.956, 13.703], [-1.551, 6.273, 13.686], [-0.001, 8.951, 13.685], [4.658, 6.26, 13.7], [0.003, 3.582, 13.692], [1.546, 6.268, 13.698], [0.006, 14.323, 13.678], [-4.642, 11.632, 13.687], [3.105, 3.578, 13.686], [-3.104, 7.158, 13.692], [-1.558, 9.848, 13.698], [-0.005, 12.531, 13.684], [-1.55, 4.466, 13.686], [0.003, 7.152, 13.703], [1.552, 9.84, 13.698], [0.007, 1.803, 13.675], [1.552, 4.482, 13.688], [3.1, 7.157, 13.684], [-4.657, 9.846, 13.686], [-3.105, 12.525, 13.678], [4.656, 4.482, 13.684], [-4.652, 8.05, 12.006], [-3.102, 10.736, 11.992], [-1.55, 13.423, 11.974], [-3.094, 5.375, 12.011], [-1.542, 8.058, 12.017], [0.004, 10.74, 12.014], [-1.559, 2.679, 12.017], [-0.006, 5.363, 12.011], [1.549, 8.054, 12.011], [0.002, 0.003, 11.993], [1.552, 2.688, 12.008], [3.095, 5.368, 12.014], [1.548, 11.632, 10.338], [-3.099, 8.946, 10.337], [-1.549, 11.63, 10.331], [3.099, 8.948, 10.339], [-1.551, 6.265, 10.339], [-0.002, 8.949, 10.34], [4.648, 6.265, 10.338], [-0.002, 3.58, 10.339], [1.55, 6.264, 10.339], [0.002, 14.317, 10.329], [-4.651, 11.634, 10.332], [3.097, 3.582, 10.331], [-3.1, 7.158, 10.338], [-1.549, 9.841, 10.337], [0.001, 12.525, 10.331], [-1.55, 4.472, 10.338], [-0.001, 7.158, 10.339], [1.548, 9.842, 10.339], [-0.002, 1.792, 10.337], [1.55, 4.475, 10.338], [3.1, 7.157, 10.339], [-4.65, 9.842, 10.332], [-3.103, 12.527, 10.328], [4.647, 4.477, 10.331], [-4.65, 8.053, 8.665], [-3.1, 10.738, 8.665], [-1.55, 13.422, 8.665], [-3.1, 5.369, 8.665], [-1.55, 8.053, 8.665], [0.0, 10.738, 8.665], [-1.55, 2.684, 8.665], [0.0, 5.369, 8.665], [1.55, 8.053, 8.665], [0.0, 0.0, 8.665], [1.55, 2.684, 8.665], [3.1, 5.369, 8.665], [1.549, 11.632, 6.991], [-3.1, 8.948, 6.991], [-1.55, 11.632, 6.991], [3.099, 8.948, 6.991], [-1.55, 6.264, 6.991], [-0.0, 8.948, 6.991], [4.649, 6.264, 6.991], [-0.0, 3.579, 6.991], [1.549, 6.264, 6.991], [-0.0, 14.317, 6.991], [-4.65, 11.632, 6.991], [3.099, 3.579, 6.991], [-3.099, 7.159, 6.991], [-1.549, 9.843, 6.991], [0.001, 12.528, 6.991], [-1.549, 4.474, 6.991], [0.001, 7.159, 6.991], [1.55, 9.843, 6.991], [0.001, 1.79, 6.991], [1.55, 4.474, 6.991], [3.1, 7.159, 6.991], [-4.649, 9.843, 6.991], [-3.099, 12.528, 6.991], [4.65, 4.474, 6.991], [-4.65, 8.054, 5.5], [-3.1, 10.738, 5.5], [-1.55, 13.422, 5.5], [-3.1, 5.369, 5.5], [-1.55, 8.054, 5.5], [0.0, 10.738, 5.5], [-1.55, 2.685, 5.5], [0.0, 5.369, 5.5], [1.55, 8.054, 5.5], [0.0, 0.0, 5.5], [1.55, 2.685, 5.5], [3.1, 5.369, 5.5], [0.018, 16.883, 16.033], [-1.542, 13.431, 15.774], [3.105, 15.362, 16.018], [-1.533, 21.493, 16.124], [-3.149, 18.114, 16.178], [1.486, 20.2, 16.186], [-4.56, 22.771, 16.181], [0.077, 24.862, 16.181], [2.346, 17.802, 18.7], [0.774, 14.426, 18.696], [-0.746, 11.129, 18.696], [0.763, 22.459, 18.739], [-0.793, 19.062, 18.702], [-2.332, 15.731, 18.694], [-2.284, 23.914, 18.701], [-3.838, 20.517, 18.74], [0.002, 16.8, 21.301], [-1.548, 13.445, 21.301], [3.101, 15.458, 21.301], [-1.548, 21.498, 21.301], [-3.098, 18.142, 21.301], [1.551, 20.156, 21.301], [-4.648, 22.84, 21.301], [0.002, 24.854, 21.301], [2.326, 17.807, 23.778], [0.776, 14.451, 23.778], [-0.773, 11.096, 23.778], [0.776, 22.505, 23.778], [-0.773, 19.149, 23.778], [-2.323, 15.794, 23.778], [-2.323, 23.847, 23.778], [-3.873, 20.491, 23.778]]}, "structure_relaxed_by_DFT": {"cell_angstrom": [[6.199, 5.369, 0.0], [-6.199, 10.738, 0.0], [0.0, 0.0, 29.278]], "elements": ["B", "B", "B", "B", "B", "B", "B", "B", "B", "B", "B", "B", "B", "B", "B", "B", "B", "B", "B", "B", "B", "B", "B", "B", "Nb", "Nb", "Nb", "Nb", "Nb", "Nb", "Nb", "Nb", "Nb", "Nb", "Nb", "Nb", "B", "B", "B", "B", "B", "B", "B", "B", "B", "B", "B", "B", "B", "B", "B", "B", "B", "B", "B", "B", "B", "B", "B", "B", "Nb", "Nb", "Nb", "Nb", "Nb", "Nb", "Nb", "Nb", "Nb", "Nb", "Nb", "Nb", "B", "B", "B", "B", "B", "B", "B", "B", "B", "B", "B", "B", "B", "B", "B", "B", "B", "B", "B", "B", "B", "B", "B", "B", "Nb", "Nb", "Nb", "Nb", "Nb", "Nb", "Nb", "Nb", "Nb", "Nb", "Nb", "Nb", "Pb", "Pb", "Pb", "Pb", "Pb", "Pb", "Pb", "Pb", "Pb", "Pb", "Pb", "Pb", "Pb", "Pb", "Pb", "Pb", "Pb", "Pb", "Pb", "Pb", "Pb", "Pb", "Pb", "Pb", "Pb", "Pb", "Pb", "Pb", "Pb", "Pb", "Pb", "Pb"], "positions_angstrom": [[1.553, 11.633, 13.651], [-3.1, 8.945, 13.64], [-1.549, 11.632, 13.641], [3.099, 8.955, 13.657], [-1.547, 6.275, 13.652], [0.003, 8.955, 13.65], [4.652, 6.254, 13.64], [-0.003, 3.575, 13.634], [1.546, 6.264, 13.646], [0.004, 14.32, 13.632], [-4.643, 11.63, 13.64], [3.104, 3.573, 13.629], [-3.097, 7.164, 13.634], [-1.552, 9.854, 13.64], [-0.004, 12.534, 13.629], [-1.552, 4.463, 13.653], [0.002, 7.152, 13.657], [1.555, 9.844, 13.645], [0.001, 1.793, 13.641], [1.547, 4.474, 13.651], [3.096, 7.152, 13.65], [-4.655, 9.846, 13.639], [-3.103, 12.525, 13.632], [4.65, 4.476, 13.64], [-4.646, 8.055, 11.979], [-3.099, 10.737, 11.974], [-1.55, 13.422, 11.953], [-3.094, 5.373, 11.993], [-1.544, 8.058, 11.99], [0.005, 10.74, 11.982], [-1.555, 2.68, 11.99], [-0.005, 5.366, 11.994], [1.55, 8.054, 11.996], [-0.0, 0.002, 11.974], [1.547, 2.684, 11.979], [3.095, 5.367, 11.982], [1.554, 11.632, 10.333], [-3.096, 8.947, 10.333], [-1.547, 11.63, 10.329], [3.099, 8.948, 10.339], [-1.548, 6.264, 10.338], [0.004, 8.948, 10.337], [4.649, 6.263, 10.333], [-0.002, 3.579, 10.334], [1.548, 6.264, 10.338], [0.003, 14.316, 10.327], [-4.649, 11.632, 10.328], [3.099, 3.58, 10.328], [-3.098, 7.16, 10.334], [-1.549, 9.844, 10.333], [0.001, 12.527, 10.328], [-1.551, 4.474, 10.338], [0.001, 7.159, 10.339], [1.552, 9.843, 10.338], [-0.003, 1.792, 10.333], [1.546, 4.475, 10.333], [3.096, 7.159, 10.337], [-4.65, 9.844, 10.328], [-3.103, 12.528, 10.327], [4.647, 4.477, 10.329], [-4.65, 8.053, 8.665], [-3.1, 10.738, 8.665], [-1.55, 13.422, 8.665], [-3.1, 5.369, 8.665], [-1.55, 8.053, 8.665], [0.0, 10.738, 8.665], [-1.55, 2.684, 8.665], [0.0, 5.369, 8.665], [1.55, 8.053, 8.665], [0.0, 0.0, 8.665], [1.55, 2.684, 8.665], [3.1, 5.369, 8.665], [1.549, 11.632, 6.991], [-3.1, 8.948, 6.991], [-1.55, 11.632, 6.991], [3.099, 8.948, 6.991], [-1.55, 6.264, 6.991], [-0.0, 8.948, 6.991], [4.649, 6.264, 6.991], [-0.0, 3.579, 6.991], [1.549, 6.264, 6.991], [-0.0, 14.317, 6.991], [-4.65, 11.632, 6.991], [3.099, 3.579, 6.991], [-3.099, 7.159, 6.991], [-1.549, 9.843, 6.991], [0.001, 12.528, 6.991], [-1.549, 4.474, 6.991], [0.001, 7.159, 6.991], [1.55, 9.843, 6.991], [0.001, 1.79, 6.991], [1.55, 4.474, 6.991], [3.1, 7.159, 6.991], [-4.649, 9.843, 6.991], [-3.099, 12.528, 6.991], [4.65, 4.474, 6.991], [-4.65, 8.054, 5.5], [-3.1, 10.738, 5.5], [-1.55, 13.422, 5.5], [-3.1, 5.369, 5.5], [-1.55, 8.054, 5.5], [0.0, 10.738, 5.5], [-1.55, 2.685, 5.5], [0.0, 5.369, 5.5], [1.55, 8.054, 5.5], [0.0, 0.0, 5.5], [1.55, 2.685, 5.5], [3.1, 5.369, 5.5], [0.082, 17.026, 16.092], [-1.546, 13.432, 15.787], [3.025, 15.215, 16.083], [-1.543, 21.49, 16.143], [-3.15, 18.126, 16.18], [1.495, 20.247, 16.197], [-4.584, 22.73, 16.194], [0.058, 24.847, 16.18], [2.359, 17.8, 18.578], [0.753, 14.444, 18.573], [-0.766, 11.143, 18.546], [0.773, 22.484, 18.69], [-0.793, 19.135, 18.597], [-2.322, 15.729, 18.546], [-2.294, 23.85, 18.591], [-3.86, 20.499, 18.683], [0.006, 16.792, 21.096], [-1.544, 13.437, 21.096], [3.106, 15.45, 21.096], [-1.544, 21.49, 21.096], [-3.093, 18.134, 21.096], [1.556, 20.148, 21.096], [-4.643, 22.832, 21.096], [0.006, 24.845, 21.096], [2.331, 17.799, 23.573], [0.781, 14.443, 23.573], [-0.769, 11.088, 23.573], [0.781, 22.496, 23.573], [-0.768, 19.141, 23.573], [-2.318, 15.786, 23.573], [-2.318, 23.839, 23.573], [-3.868, 20.483, 23.573]]}, "work_of_adhesion_is_capped": "The calculated work to part is larger than the metal's own work of cohesion, so the work of adhesion is the latter. The work to part is the interface's, and a margin of under about 0.1 J/m² doesn't settle which would break first.", "run_times": ["search of a film's placings with PET-MAD (140 atoms): 49 s on 16 vCPUs (Intel Xeon).", "r²SCAN+rVV10 relaxation of a slab, 5 runs (32 to 140 atoms): 35 to 332 s each on 16 vCPUs (AMD EPYC, Intel Xeon)."]}